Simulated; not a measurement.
{"formula": "PbPdUO6", "space_group": "P-31c", "property": "spin–orbit splittings at the band edges", "method": {"name": "r²SCAN with spin–orbit coupling", "program": "dft", "known_error": "In our tests on 11 semiconductors with no atom heavier than tellurium, r²SCAN's split-off energies were typically 5% under the measured ones (in Carrier and Wei, arXiv:cond-mat/0403409), while its gaps are usually too narrow, and its spin splittings have had only one test against measurement (Sakano et al., arXiv:1205.3005)."}, "notes": ["The bands, and so the gap, were made self-consistent with spin–orbit coupling, with no atom moved.", "The crystal has an inversion, which with time reversal keeps every level twofold, so no band's spins are split.", "Coordinates of k are in the reciprocal axes of the conventional cell.", "The remaining notes are on the crystal's structure and ground state.", "Where empty 5f levels set the gap, that in r²SCAN can be far narrower than a hybrid functional's, and we haven't tested it against measurement.", "With spin–orbit coupling a gap in r²SCAN is usually too narrow, so it needn't be nearer the real one than the gap without."], "values": {"r²SCAN_gap_without_the_coupling_eV": 1.37, "r²SCAN_gap_with_the_coupling_eV": 1.26, "valence_top_at": "near k = (0.67, −0.33, 0.46)", "conduction_bottom_at": "Γ", "valence_spin_splitting_meV": 0, "valence_spin_splitting_coefficient_α_eV_Å": 0, "conduction_spin_splitting_meV": 0, "conduction_spin_splitting_coefficient_α_eV_Å": 0}, "structure": {"cell": {"a": 5.39, "c": 10.817}, "sites": [["Pb", "2b", 0, 0, 0], ["Pd", "2c", "1/3", "2/3", 0.25], ["U", "2d", "2/3", "1/3", 0.25], ["O", "12i", 0.0104, 0.369, 0.1468]], "relaxed_in": "r²SCAN", "starting_structure": "a calculated one from the Alexandria database"}, "ground_state": {"method": "r²SCAN", "program": "dft", "energy_above_hull_meV_per_atom": 50, "magnetic_order": "none"}, "notes_on_the_results": {"notes": ["Without the coupling, neither edge is a threefold level that lies clear of the other bands, so no split-off energy is given."]}, "run_times": {"this_property": ["r²SCAN+SOC single point with band energies (18 atoms, 48 k-points, with a search for the band edges over many further k-points): 28 s on 16 vCPUs (Intel Xeon)."]}}